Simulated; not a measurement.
{"formula": "Pd6AgAu5", "space_group": "Cmmm", "property": "plasma frequency and Fermi velocity", "method": {"name": "r²SCAN", "program": "The DFT code and BoltzTraP2 26.3.1", "known_error": "In our tests on 28 metals, its plasma frequencies missed the measured ones by 13% in the median and were mostly too high, most of all in the magnets Fe and FeSn, at 1.7 and 2.6 times the measured."}, "notes": ["The sums over the Fermi surface are at 300 K, without spin–orbit coupling. The plasma frequency is Drude's, unscreened. All electrons are taken to have one mean free path λ, which isn't calculated. Correlations that make electrons heavier are left out."], "caution": "Some of these results are doubtful; see the notes after them.", "values": {"plasma_frequency_eV": 5.41, "rms_fermi_velocity_1e5_m_per_s": 5.52, "resistivity_times_mean_free_path_1e-16_ohm_m2": 11.5, "lowest_plasma_frequency_eV": 5.17, "highest_plasma_frequency_eV": 5.66, "resistivity_times_mean_free_path_along_best_axis_1e-16_ohm_m2": 11.2, "resistivity_times_mean_free_path_along_worst_axis_1e-16_ohm_m2": 11.8}, "structure": {"cell": {"a": 4.485, "b": 13.455, "c": 6.471}, "sites": [["Pd", "4k", 0, 0, 0.2502], ["Pd", "8n", 0, 0.3324, 0.2502], ["Ag", "2b", 0.5, 0, 0], ["Au", "2c", 0.5, 0, 0.5], ["Au", "4i", 0, 0.1657, 0], ["Au", "4j", 0, 0.1655, 0.5]], "relaxed_in": "r²SCAN", "starting_structure": "a calculated one from the Alexandria database"}, "ground_state": {"method": "r²SCAN", "program": "dft", "energy_above_hull_meV_per_atom": 28, "magnetic_order": "none"}, "notes_on_the_results": {"notes": ["The plasma frequency is 5.66 eV along b, 5.38 along c and 5.17 along a, with a root mean square of 5.41. On their own k-mesh, these sums have 0.60 states per eV and atom at the Fermi level.", "The resistivity times λ is 11.2 × 10⁻¹⁶ Ω m² along b, 11.4 along c and 11.8 along a, with a harmonic mean of 11.5.", "A check of the slopes at some points suggests that the interpolation makes the plasma frequency about 3% too low.", "The remaining notes are on the crystal's structure and ground state.", "Started from a learned potential's guess instead, DFT relaxes the crystal into another form, with space group Cmmm and 16.13 Å³ per atom, which is 13 meV per atom lower.", "Another structure of this formula, one from Alexandria in space group P2/m, lies 15 meV per atom below the crystal."]}, "run_times": {"this_property": ["r²SCAN single point with band energies, 28 runs (12 atoms, 216 k-points): from 11 s (bands at 83 k-points) to 69 s (bands at 712 k-points) on 16 vCPUs, summing to 16 min.", "BoltzTraP2, band interpolation and Boltzmann transport, 4 runs (12 atoms): from 12 s (10 bands, 83 irreducible k-points) to 17 s (10 bands, 1,222 irreducible k-points) on 4 vCPUs (AMD EPYC), summing to 56 s.", "BoltzTraP2, band interpolation and Boltzmann transport, 2 runs (12 atoms, 10 bands): 48 s (3,381 irreducible k-points) and 4.5 min (9,255 irreducible k-points) on 32 vCPUs.", "Together these used 7.1 vCPU-hours."]}}